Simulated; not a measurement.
{"formula": "Nb14IrPd", "space_group": "Cmmm", "property": "plasma frequency and Fermi velocity", "method": {"name": "r²SCAN", "program": "The DFT code and BoltzTraP2 26.3.1", "known_error": "In our tests on 28 metals, its plasma frequencies missed the measured ones by 13% in the median and were mostly too high, most of all in the magnets Fe and FeSn, at 1.7 and 2.6 times the measured."}, "notes": ["BoltzTraP2 interpolated the bands from 6400 irreducible k-points. The sums over the Fermi surface are at 300 K, without spin–orbit coupling. The plasma frequency is Drude's, unscreened. All electrons are taken to have one mean free path λ, which isn't calculated. Correlations that make electrons heavier are left out."], "values": {"plasma_frequency_eV": 4.97, "rms_fermi_velocity_1e5_m_per_s": 4.28, "resistivity_times_mean_free_path_1e-16_ohm_m2": 9.44, "lowest_plasma_frequency_eV": 4.38, "highest_plasma_frequency_eV": 5.54, "resistivity_times_mean_free_path_along_best_axis_1e-16_ohm_m2": 7.71, "resistivity_times_mean_free_path_along_worst_axis_1e-16_ohm_m2": 12.2}, "structure": {"cell": {"a": 6.616, "b": 9.287, "c": 9.108}, "sites": [["Nb", "2a", 0, 0, 0], ["Nb", "2b", 0.5, 0, 0], ["Nb", "4e", 0.25, 0.25, 0], ["Nb", "4f", 0.25, 0.25, 0.5], ["Nb", "8n", 0, 0.249, 0.2554], ["Nb", "8o", 0.2543, 0, 0.2552], ["Ir", "2c", 0.5, 0, 0.5], ["Pd", "2d", 0, 0, 0.5]], "relaxed_in": "r²SCAN", "starting_structure": "a calculated one from the Alexandria database"}, "ground_state": {"method": "r²SCAN", "program": "dft", "energy_above_hull_meV_per_atom": 36, "magnetic_order": "none"}, "notes_on_the_results": {"notes": ["The plasma frequency is 5.54 eV along a, 4.91 along b and 4.38 along c, with a root mean square of 4.97. On their own k-mesh, these sums have 0.90 states per eV and atom at the Fermi level.", "The resistivity times λ is 7.71 × 10⁻¹⁶ Ω m² along a, 9.45 along b and 12.2 along c, with a harmonic mean of 9.44."]}, "run_times": {"this_property": ["r²SCAN single point with band energies, 21 runs (16 atoms, 144 k-points): from 15 s (bands at 55 k-points) to 2.6 min (bands at 800 k-points) on 16 vCPUs, summing to 23 min.", "BoltzTraP2, band interpolation and Boltzmann transport, 5 runs (16 atoms, 15 bands): from 4 s (55 irreducible k-points) to 37 s (2,316 irreducible k-points) on 4 vCPUs (AMD EPYC), summing to 62 s.", "BoltzTraP2, band interpolation and Boltzmann transport (16 atoms, 15 bands, 6,400 irreducible k-points): 2.6 min on 32 vCPUs (AMD EPYC).", "Together these used 7.6 vCPU-hours."]}}